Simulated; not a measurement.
{"formula": "KAtBr4", "space_group": "I4/mcm", "property": "relaxed structure and formation energy", "method": {"name": "r²SCAN+rVV10", "program": "our DFT code", "known_error": "On compounds with a large volume per atom in our tests, it missed measured formation enthalpies by 0.06 eV per atom and volumes by 1.7% on average."}, "notes": ["A learned potential took the relaxation's first steps, and DFT finished it. No distortion of lower symmetry was looked for, except any that an order of spins or orbitals brings, so the crystal may be unstable against one.", "The values with spin–orbit coupling rest on a further run, with no atom moved. All the others leave it out. In our tests on six compounds, our DFT code and VASP differed by 0.01 eV per atom on average in the coupling's effect on the formation energy.", "The hull is built from a list of measured and predicted phases of these elements, in the same method. Most of those were relaxed by a learned potential and then loosely by DFT, which in a few left the potential's cell as it was.", "The formation energy is relative to bcc K, solid At₂ (a calculated form, as the solid has never been made) and solid Br₂.", "Nearly all the compounds of At from which the hull is built are copies of like elements' compounds, so a missing competing phase is likelier than usual.", "Spin–orbit coupling, left out unless a result names it, is strong in At. In our r²SCAN tests it raised four astatides' formation energies by 0.2 eV per At atom, lowered KAtF₄'s by as much, and narrowed the astatides' gaps by up to 0.9 eV.", "Astatine has no stable isotope, so this crystal is radioactive.", "The gap of a halide in r²SCAN+rVV10 is typically 25 to 35% too narrow, by our tests."], "structure": {"cell": {"a": 7.898, "c": 14.102}, "sites": [["K", "4a", 0, 0, 0.25], ["At", "4d", 0, 0.5, 0], ["Br", "16l", 0.1763, 0.6763, 0.1362]], "relaxed_in": "r²SCAN+rVV10", "before_relaxation": {"source": "a guess, made by putting other elements into another crystal's structure, with its cell estimated from like compounds, by learned potentials and a fit to DFT's volumes", "space_group": "I4/mcm", "cell": {"a": 7.959, "c": 14.277}, "sites": [["K", "4a", 0, 0, 0.25], ["At", "4d", 0, 0.5, 0], ["Br", "16l", 0.1763, 0.6763, 0.1337]]}}, "values": {"formation_energy_eV_per_atom": -0.813, "energy_above_hull_meV_per_atom": 0, "band_gap_eV": 2.1, "gap_is_direct": false, "least_direct_gap_eV": 2.15, "density_g_per_cm3": 4.29, "volume_Å3_per_atom": 36.65, "magnetic_order": "none", "formation_energy_with_spin_orbit_eV_per_atom": -0.844, "band_gap_with_spin_orbit_eV": 2.0, "least_direct_gap_with_spin_orbit_eV": 2.05, "dimensions_of_bonding": 3, "is_polar": false, "nearest_neighbours_Å": {"At–Br": 2.75, "K–Br": 3.32}, "neighbours": {"K": "8 Br at 3.32 Å", "At": "4 Br at 2.75 Å", "Br": "1 At at 2.75 Å and 2 K at 3.32 Å"}, "lowest_mixture_of_other_formulas": [{"formula": "AtBr3", "space_group": "P-1", "share_of_atoms": 0.667, "formation_energy_eV_per_atom": -0.162, "structure_is_by_analogy": true}, {"formula": "KBr", "space_group": "Fm-3m", "share_of_atoms": 0.333, "formation_energy_eV_per_atom": -1.979, "structure_is_from": "the Materials Project"}], "energy_above_that_mixture_meV_per_atom": -45}, "notes_on_the_results": {"notes": ["Another structure of this formula, one built by analogy with a form of KICl₄, in space group P2_1/c, lies 43 meV per atom above the crystal.", "The relaxed crystal is itself among the listed phases, one built by analogy with a form of KIBr₄.", "No moments survive from a start with parallel spins.", "The band gap is indirect, from a point near k = (0.14, 0.14, 1) to the zone-boundary point k = (0.5, 0.5, 0). The least direct gap lies at the zone-boundary point k = (0, 0, 1). Here k is in the reciprocal axes of the conventional cell."]}, "run_times": {"relaxation_and_ground_state": ["The learned potential PET-MAD, first guess at the structure, which DFT may not use (12 atoms): 12 s on 4 vCPUs (Intel Xeon).", "Our DFT code, r²SCAN+rVV10 single point, 2 runs (12 atoms): 27 s (16 k-points) and 75 s (3×3×3 k-mesh, spin-polarised) on 4 vCPUs (Intel Xeon).", "Our DFT code, r²SCAN+rVV10 relaxation (12 atoms, 3×3×3 k-mesh, 14 steps): 5.4 min on 4 vCPUs (Intel Xeon).", "Our DFT code, r²SCAN+rVV10 relaxation (12 atoms, 5×5×5 k-mesh, 4 steps): 39 s on 16 vCPUs (Intel Xeon).", "Our DFT code, r²SCAN+rVV10 single point with band energies, 2 runs (12 atoms, 3×3×3 k-mesh): 15 s (bands at 42 k-points) and 18 s (bands at 37 k-points) on 16 vCPUs (Intel Xeon).", "Our DFT code, r²SCAN+rVV10+SOC single point with band energies (12 atoms, 16 k-points, bands at 9 k-points): 28 s on 16 vCPUs (AMD EPYC).", "Together these used 56 vCPU-minutes."]}}